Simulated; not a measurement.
{"formula": "LaYScZn", "space_group": "P4mm", "property": "a calculation that gave no result", "of": {"calculation": "magnetocrystalline anisotropy", "settings": {"functional": "r2SCAN", "self-consistent": false}}, "method": {"name": "magnetocrystalline anisotropy, for the crystal as relaxed in r²SCAN", "program": "dft"}, "caution": "The crystal's structure or ground state is in some doubt; see the notes after the results.", "structure": {"cell": {"a": 3.545, "c": 8.474}, "sites": [["La", "1a", 0, 0, 0], ["Y", "1b", 0.5, 0.5, 0.3173], ["Sc", "1b", 0.5, 0.5, 0.7096], ["Zn", "1a", 0, 0, 0.5358]], "relaxed_in": "r²SCAN", "starting_structure": "a calculated one from the Alexandria database"}, "ground_state": {"method": "r²SCAN", "program": "dft", "energy_above_hull_meV_per_atom": 53, "magnetic_order": "antiferromagnetic"}, "notes_on_the_results": {"notes": ["The anisotropy is not settled, since the spins' response to spin–orbit coupling could not be solved.", "The remaining notes are on the crystal's structure and ground state.", "DFT often gives a metal weak moments that the real one lacks, so this one's may not be real."]}, "run_times": {"this_calculation": ["r²SCAN single point with force-theorem magnetic anisotropy, stopped by an error, 2 runs (8 atoms, 363 k-points, spin-polarised): 81 s to 2.0 min each on 16 vCPUs (AMD EPYC)."]}}